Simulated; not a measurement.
{"formula": "CsLuSe2", "space_group": "R-3m", "property": "relaxed structure and formation energy", "method": {"name": "r²SCAN+rVV10", "program": "dft"}, "notes": ["A learned potential took the relaxation's first steps, and DFT finished it. No distortion of lower symmetry was looked for, except any that an order of spins or orbitals brings, so the crystal may be unstable against one.", "The hull is built from a list of measured and predicted phases of these elements, in the same method. Most of those were relaxed by a learned potential and then loosely by DFT, which in a few left the potential's cell as it was.", "The formation energy is relative to bcc Cs, hcp Lu (ferromagnetic in r²SCAN+rVV10, unlike the real metal; the moments lower that metal by about 25 meV per Lu atom) and trigonal Se.", "The gap in r²SCAN+rVV10 is typically 20 to 30% too narrow, by our tests."], "caution": "Some of these results are doubtful; see the notes after them.", "structure": {"cell": {"a": 4.127, "c": 24.884}, "sites": [["Cs", "3a", 0, 0, 0], ["Lu", "3b", 0, 0, 0.5], ["Se", "6c", 0, 0, 0.2279]], "relaxed_in": "r²SCAN+rVV10", "before_relaxation": {"source": "a calculated one from the Alexandria database", "space_group": "R-3m", "cell": {"a": 4.192, "c": 25.044}, "sites": [["Cs", "3a", 0, 0, 0], ["Lu", "3b", 0, 0, 0.5], ["Se", "6c", 0, 0, 0.2274]]}}, "values": {"formation_energy_eV_per_atom": -1.97, "energy_above_hull_meV_per_atom": 0, "cohesive_energy_eV_per_atom": 4.66, "band_gap_eV": 2.06, "gap_is_direct": false, "least_direct_gap_eV": 2.8, "density_g_per_cm3": 6.32, "volume_Å3_per_atom": 30.59, "magnetic_order": "none", "dimensions_of_bonding": 3, "is_polar": false, "nearest_neighbours_Å": {"Lu–Se": 2.83, "Cs–Se": 3.54}, "neighbours": {"Cs": "6 Se at 3.54 Å", "Lu": "6 Se at 2.83 Å [LuSe₆ octahedron, angles 86 to 94°]", "Se": "3 Lu at 2.83 Å and 3 Cs at 3.54 Å"}, "lowest_mixture_of_other_formulas": [{"formula": "Cs3Lu7Se12", "space_group": "Pnnm", "share_of_atoms": 0.688, "formation_energy_eV_per_atom": -2.052, "structure_is_by_analogy": true}, {"formula": "Cs5LuSe4", "space_group": "P2_1/c", "share_of_atoms": 0.312, "formation_energy_eV_per_atom": -1.561, "structure_is_by_analogy": true}], "energy_above_that_mixture_meV_per_atom": -72}, "notes_on_the_results": {"notes": ["Through its 6 Se, Lu shares edges with 6 Lu. That count leaves out Cs.", "Another structure of this formula, one built by analogy with a form of CsLuS₂, in space group P6_3/mmc, lies 3 meV per atom below the crystal, which counts as a tie, and has nearly the same volume.", "The relaxed crystal is itself among the listed phases, one built by analogy with a form of RbLuSe₂.", "No moments survive from a start with parallel spins.", "The band gap is indirect, from Γ to the zone-boundary point k = (0, 0.5, 1). The least direct gap lies at Γ. Here k is in the reciprocal axes of the conventional cell."], "on_the_method": {"known_error": "On compounds with a large volume per atom in our tests, it missed measured formation enthalpies by 0.06 eV per atom and volumes by 1.7% on average. Its competing phases and elements may have used any of our builds. Put on one zero, their energies agreed within 0.13 meV per atom in nine of ten, but about one magnetic run in fifty ended in another state."}}, "run_times": {"relaxation_and_ground_state": ["The learned potential PET-MAD, first guess at the structure, which DFT may not use (4 atoms): 14 s on 4 vCPUs (AMD EPYC).", "r²SCAN+rVV10 single point, 2 runs (4 atoms): 9 s (100 k-points, spin-polarised) and 12 s (392 k-points) on 4 vCPUs (Intel Xeon).", "r²SCAN+rVV10 relaxation (4 atoms, 100 k-points, 5 steps): 12 s on 4 vCPUs (Intel Xeon).", "r²SCAN+rVV10 single point with band energies, 2 runs (4 atoms, 100 k-points): 6 s (bands at 8 k-points) and 10 s (bands at 50 k-points) on 4 vCPUs (Intel Xeon).", "Together these used 4.2 vCPU-minutes."]}}